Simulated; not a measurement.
{"formula": "Ba2LaFeO5", "space_group": "P2_1/c", "property": "magnetic ground state among collinear orders", "method": {"name": "r²SCAN+U (U = 2.5 eV on Fe)", "program": "dft", "known_error": "On oxides and halides with a U in our tests, it told rightly whether a magnet has a net moment or is an antiferromagnet in 158 of 184, missed measured ordered moments by 0.3 μB on average, and gave an order to 10 of 11 that really have none. Its competing phases and elements may have used any of our builds. Put on one zero, their energies agreed within 0.13 meV per atom in nine of ten, but about one magnetic run in fifty ended in another state."}, "notes": ["The moments are spins alone, and a site's is that within a sphere whose radius is about 0.4 of its atom's shortest bond.", "A label such as O2 counts that element's sites, in the structure's order.", "In our tests on oxides, the gap in r²SCAN with a U missed measured ones by 0.5 eV on average, and was about as often too wide as too narrow."], "caution": "Some of these results are doubtful; see the notes after them.", "structure": {"cell": {"a": 7.789, "b": 6.21, "c": 14.976, "beta": 119.14}, "sites": [["Ba", "4e", 0.0997, 0.244, 0.1221], ["Ba", "4e", 0.351, 0.7446, 0.3141], ["La", "4e", 0.1792, 0.2387, 0.8846], ["Fe", "4e", 0.3358, 0.7248, 0.0781], ["O", "4e", 0.0264, 0.5222, 0.7683], ["O", "4e", 0.1281, 0.7134, 0.6067], ["O", "4e", 0.2772, 0.6129, 0.4614], ["O", "4e", 0.3146, 0.0725, 0.5456], ["O", "4e", 0.4122, 0.2188, 0.8105]], "relaxed_in": "r²SCAN+U (U = 2.5 eV on Fe)", "starting_structure": "a guess, made by putting other elements into another crystal's structure, and relaxing or resizing it with learned potentials"}, "values": {"magnetic_order": "antiferromagnetic", "kind_of_order_is_decided_in_this_method": true, "net_moment_μB_per_formula_unit": 0.0, "site_moments_μB": {"Fe": [3.71, -3.71], "O2": [0.17, -0.17], "O3": [0.18, -0.18], "O4": [0.16, -0.16], "O5": [0.17, -0.17]}, "list_of_orders": [{"order": "spins opposed in all of the Fe–Fe pairs at 5.06 Å, all at 5.36 Å, none at 5.43 Å and half at 5.46 Å", "energy_meV_per_magnetic_atom": -1.2}, {"order": "the ground state's order (spins opposed in all of the Fe–Fe pairs at 5.06 Å, all at 5.36 Å, all at 5.43 Å and all at 5.46 Å)", "energy_meV_per_magnetic_atom": -1.1}, {"order": "spins opposed in all of the Fe–Fe pairs at 5.06 Å, none at 5.36 Å, none at 5.43 Å and half at 5.46 Å", "energy_meV_per_magnetic_atom": -0.9}, {"order": "spins opposed in all of the Fe–Fe pairs at 5.06 Å, all at 5.36 Å, all at 5.43 Å and none at 5.46 Å", "energy_meV_per_magnetic_atom": -0.6}, {"order": "parallel spins", "energy_meV_per_magnetic_atom": 0}]}, "ground_state": {"method": "r²SCAN+U", "program": "dft", "energy_above_hull_meV_per_atom": 4}, "notes_on_the_results": {"notes": ["By their coarse meshes of k-points, the list's energies can be several meV off.", "Spins are opposed in all of the Fe–Fe pairs at 5.06 Å and in all at 5.36 Å. The spins form alternating (010) layers, 3.1 Å apart.", "This is the lowest state found from 14 collinear starts. The list's distances and energies, per Fe, are from rougher runs with fewer k-points, on the structure relaxed from parallel spins. With the full k-points, and relaxed only where that promised a gain, this state lies 1.1 meV per Fe below parallel spins. Relaxing this order promised next to no gain, so its structure is the one to which the parallel start relaxed. The order that is lowest in the list has no final run to set against this one, so the pattern of the opposed spins is in doubt. The list leaves out further states, from −0.5 up."]}}